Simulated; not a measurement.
{"fragment": "CH3CH(CH3)OH", "formula": "C3H8O", "covered_by": "acac*, 5 in the cell, or 3.1 a nm²", "abbreviations": {"acac": "acetylacetonate, C5H7O2"}, "face": "Ir(111)", "about": "Part of a network of reactions for the thermal atomic layer deposition of Ir on itself. The slab was cut from the crystal at rev-vdW-DF2's lattice (a = 3.859 Å), and is 11.1 Å thick, with its lowest 67% of atoms held. In rev-vdW-DF2's tests of this slab with Cl, CO and an adatom, a finer k-mesh than the energies' moved an energy of adsorption by up to 0.02 eV (1.0%), a wider cell (where the site was the same) by 0.05 eV (2.3%), and more held layers by 0.06 eV (2.9%), where the percentages are of those energies' mean size.", "method": "Plane-wave PAW DFT in our DFT code. rev-vdW-DF2 made the structures and vibrations, from starts that learned potentials proposed, and r²SCAN+rVV10, optB88-vdW and RPBE are single points on those structures. optB88-vdW is close kin to rev-vdW-DF2, so their agreement shows little. RPBE has no dispersion, so it binds large fragments too weakly, to the slab and to each other. A star marks what is adsorbed. Energies are electronic, with no zero-point energy unless they say so. PET-MAD ran with D3 dispersion. The slab is Ir150, with its lowest 100 atoms held, in a cell of 1.61 nm² by 32.5 Å, with a dipole correction. Its k-mesh is 2×2 shifted for structures and 3×3 shifted for energies, which are extrapolated from a Gaussian smearing of 0.2 eV. Each energy had a search for lower electronic states. rev-vdW-DF2's also tested for a magnet, and the other methods have spin only where it found one. In a bond or a structure the slab's atoms are marked (s) and the layer's (l), and z is from the slab's highest atom under the layer alone. Atoms count as bonded within 1.22 times the sum of their covalent radii plus 0.1 Å, and hollows of different stacking aren't told apart. Wavenumbers are with the slab held still, so by the reduced mass the stretch of a bond to one of its atoms is too low, by up to about half where that atom is much the lighter. The layer is held still too, so the stretch of a heavy atom's bond to one of its light atoms can be several times too low. The layer's copies are spectators, and whatever the equation names is added to them. Every structure has that same count, which stay whole on the slab but are arranged anew, and its energy is taken against the layer alone, as its own search arranged it, which needn't be the lowest way. What is added can squeeze the spectators into the rest of a small cell, which can cost more than on a wide face at this coverage. Only a metal atom that is added, bare or in a complex, may bond to spectators, and not if one of its ligands is their like. Any other bond to one counts as another species, and so as another step. Whether such a layer would form, or last at a process's temperature, isn't tested here.", "the_layer_alone_in_rev-vdW-DF2": {"copies_by_their_bonds": {"C to 1 Ir; O to 1 Ir (×2)": 3, "C to 1 Ir (×2); O to 1 Ir (×2)": 2}}, "known_errors": ["Against 9 binding energies of H, O and small molecules on Ru, Rh and Ir, derived from measurements, the mean absolute error was 0.33 eV (29% of the mean size) in rev-vdW-DF2, 0.49 (43%) in r²SCAN+rVV10, 0.33 (29%) in optB88-vdW and 0.29 (25%) in RPBE. In rev-vdW-DF2, all of them were too strong. RPBE's error is mostly that of NH₃ and two alkanes, which it binds too weakly or not at all. In rev-vdW-DF2, 7 differences between them of over 0.2 eV (0.61 on average) were 25% off, and 100% had the right sign. So rev-vdW-DF2 missed our pass mark (0.2 eV and 25%, with differences under 50% off and 85% right in sign). Trends between faces are barely tested. No measured case had a halogen, a precursor or a large ligand, or was on Mo or a compound.", "That check is of clean faces. Among spectators only two values were checked, water's binding among O on Ru and CO's barrier to burning among O on Rh (with 0.44 of a layer, against the measured 0.5), and the mean absolute error was 0.18 eV (20% of the mean size) in rev-vdW-DF2, 0.33 (37%) in r²SCAN+rVV10, 0.18 (21%) in optB88-vdW and 0.27 (30%) in RPBE. These are too few for a pass.", "A lower arrangement may exist. A fragment that is no step's reactant has seldom had such a start.", "Of 161 random states and tops on covered faces, a search twice as long from another seed found one lower by over 0.1 eV for 29 (18%), by 1.12 eV at most, and only a higher one for 25. It found one for 1 of the 2 that had none.", "In 14 random cases with no spin in the narrower cells, VASP's r²SCAN+rVV10 gave the saddles' heights over their two ends within 0.008 eV of this program's on average (1.0% of their mean size), and 0.04 eV at worst."], "search": "The learned potential PET-MAD relaxed 73 starts, and then 32 changes to the lowest. Some were set aside, as two spectators came within bonding distance (2 starts); a spectator broke up (1 start). Another learned potential relaxed the lowest again. DFT relaxed 5 of the proposed structures. The given state is from one that was taken from the path of a step.", "reaction": "CH3CH(CH3)OH(g) → CH3CH(CH3)OH*", "its_energy_eV": {"covered": {"rev-vdW-DF2": -0.53, "r²SCAN+rVV10": -0.8, "optB88-vdW": -0.55, "RPBE": 1.37, "range": "2.17 eV, 267% of their mean size (0.27 eV without RPBE)", "signs": "differ, but only by RPBE's"}, "clean": {"rev-vdW-DF2": -0.86, "r²SCAN+rVV10": -1.09, "optB88-vdW": -0.91, "RPBE": 0.03}}, "rise_from_the_clean_face_eV": {"rev-vdW-DF2": 0.34, "r²SCAN+rVV10": 0.29, "optB88-vdW": 0.36, "RPBE": 1.34, "range": "1.05 eV, 180% of their mean size (0.07 eV without RPBE)", "signs": "agree"}, "in_rev-vdW-DF2": {"bonded": "no bond to the slab", "bonded_on_the_clean_face": "O to 1 Ir", "bonds_to_the_slab_Å": "none, and the nearest contact is 2.39 Å", "own_bonds_Å": {"C1–C5": 1.52, "C5–C7": 1.52, "C5–O11": 1.47}, "bader_charge_e": 0.09, "bader_charges_e": {"C1": 0.03, "C5": 0.44, "C7": 0.02, "O11": -1.0}, "work_function_eV": {"the_layer_alone": 3.24, "with_it": 3.29}, "wavenumbers_cm-1": "76 88 108 157 187 197 253 348 372 397 484 609 776 888 901 925 1063 1098 1141 1249 1302 1339 1354 1371 1420 1431 1440 1447 2934 2940 2945 2998 3002 3015 3065 3497", "to_the_nearest_spectators_Å": ["H6–H(l) 1.86", "H12–O(l) 2.03", "H2–O(l) 2.85"], "structure_Å": "C1 0.00 0.00 3.57; H2 0.13 -0.62 2.67; H3 0.78 -0.27 4.29; H4 -0.97 -0.24 4.01; C5 0.13 1.48 3.26; H6 1.11 1.70 2.82; C7 -0.06 2.34 4.50; H8 -0.01 3.41 4.24; H9 -1.03 2.14 4.98; H10 0.74 2.13 5.23; O11 -0.87 1.89 2.27; H12 -0.76 2.87 2.20; H(l) 2.31 0.27 2.90; O(l) 1.00 3.80 1.79; O(l) -0.86 -3.22 2.06"}, "notes": ["Some of the clean face's values are from a cell of another width.", "CH3CH(CH3)OH* is bound differently on the clean face (O to 1 Ir), so the two faces' values are of unlike states."], "run_times": ["a search for a fragment's layers with the learned potential PET-MAD (276 atoms): 7,503 s on 16 vCPUs (AMD EPYC).", "anneals by molecular dynamics, and relaxations with a learned potential, and not DFT (220 atoms): 168 s on one shared H100.", "relaxations with a learned potential, and not DFT, 2 runs (220 to 232 atoms): 4 to 5 s each on one shared H100.", "rev-vdW-DF2 relaxation of a slab in our DFT code, 10 runs (220 to 232 atoms): 334 to 1,371 s each on 16 vCPUs (AMD EPYC, Intel Xeon).", "a run of our DFT code that needed more memory, 2 runs (220 to 232 atoms): 724 to 975 s each on 32 vCPUs (AMD EPYC).", "rev-vdW-DF2 single point on a slab in our DFT code, with a search for lower electronic states, 2 runs (220 to 232 atoms): 877 to 925 s each on 60 vCPUs (AMD EPYC, Intel Xeon).", "a search for a fragment's poses with the learned potential PET-MAD (162 atoms): 1,286 s on 16 vCPUs (Intel Xeon).", "a search for a fragment's poses among spectators with the learned potential PET-MAD (232 atoms): 1,498 s on 16 vCPUs (Intel Xeon).", "r²SCAN+rVV10 single point on a slab in our DFT code, with a search for lower electronic states, 2 runs (220 to 232 atoms): 615 to 1,043 s each on 32 vCPUs (AMD EPYC, Intel Xeon).", "optB88-vdW single point on a slab in our DFT code, with a search for lower electronic states, 2 runs (220 to 232 atoms): 136 to 180 s each on 32 vCPUs (AMD EPYC).", "RPBE single point on a slab in our DFT code, with a search for lower electronic states, 2 runs (220 to 232 atoms): 118 to 177 s each on 32 vCPUs (AMD EPYC).", "rev-vdW-DF2 single point on a slab in our DFT code, with a search for lower electronic states (220 atoms): 237 s on 16 vCPUs (Intel Xeon).", "rev-vdW-DF2 force constants of an adsorbate by finite differences in our DFT code, 2 runs (232 atoms): 3,583 to 4,886 s each on 16 vCPUs (Intel Xeon)."]}